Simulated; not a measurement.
{"formula": "AgBi2SnSe5", "space_group": "Cmc2_1", "property": "orbital make-up of the electronic states", "method": {"name": "r²SCAN+rVV10, with Löwdin's projections of the states", "program": "our DFT code", "known_error": "In our tests on 61 crystals, our DFT code and VASP agreed within 0.05 eV on a centre and 1 point on a share nine times in ten, but another choice of orbitals often changes a share by 10 to 60% of itself, and typically moves a centre by 0.1 eV, or by 0.3 for an early metal's d and 0.7 for a metal's p."}, "notes": ["Our DFT code projects the states on free atoms' orbitals, made orthogonal by Löwdin's method, and our own script averages over energy, so counts and shares are approximate.", "A shell's centre is the mean energy of the middle 80% of its filled states, over all its element's atoms, and its marks are the means around their 10% and 90% points. Its count includes its share of the bonds, so a formally empty shell has one too.", "Energies are from the Fermi level, and states are counted down to −12 eV, or −17 for Bi 6s, Bi 6p, Sn 5s, Sn 5p and Se 4p. A shell may have gaps between its marks, so its centre is a mean and needn't be a level. Weight in a distant band can pull a mark far out, and the centre too.", "Densities of states are of both spins, and are converged to about 5%, except beside narrow peaks and in dips. Those at the Fermi level are averaged over about 0.1 eV, so beside a steep edge they take in its tail.", "The rest of the states lies in shells that aren't named, such as most elements' outer s, or in no orbital, as between the atoms. Most metals' empty p shells aren't projected on, so their neighbours' counts and shares take in part of that weight.", "These states are calculated without spin–orbit coupling, which would split Bi 6p, Se 4p and Sn 5p.", "The remaining notes are on the crystal's structure and ground state.", "r²SCAN+rVV10 puts Cu's and Ag's filled d levels too high, so such a compound's gap is typically 0.6 to 1.1 eV too narrow, and can close."], "values": {"filled_shells": {"Ag 4d": {"electrons_per_atom": 9.8, "centre_eV": -3.77, "lower_mark_eV": -4.7, "upper_mark_eV": -2.0}, "Bi 6s": {"electrons_per_atom": 1.9, "centre_eV": -10.95, "lower_mark_eV": -14.2, "upper_mark_eV": -5.2}, "Bi 6p": {"electrons_per_atom": 2.3, "centre_eV": null, "lower_mark_eV": null, "upper_mark_eV": -1.7}, "Sn 5s": {"electrons_per_atom": 1.6, "centre_eV": -6.64, "lower_mark_eV": -11.3, "upper_mark_eV": -0.8}, "Sn 5p": {"electrons_per_atom": 2.0, "centre_eV": null, "lower_mark_eV": null, "upper_mark_eV": -1.5}, "Se 4p": {"electrons_per_atom": 4.5, "centre_eV": -2.93, "lower_mark_eV": -5.6, "upper_mark_eV": -1.0}}, "states_at_the_fermi_level_per_eV_per_atom": 0.25, "mean_states_per_eV_per_atom_in_ranges_from_the_fermi_level": {"−1.5 to 0 eV": 0.47, "−0.3 to 0 eV": 0.29, "0 to 0.3 eV": 0.27, "0 to 1.5 eV": 0.23}, "shares_at_the_fermi_level_percent": {"Se 4p": 52, "Sn 5s": 18, "Bi 6p": 14, "Sn 5p": 8, "Ag 4d": 3, "the rest": 5}, "states_at_the_fermi_level_per_eV_per_atom_of_its_element": {"Ag 4d": 0.065, "Bi 6s": 0.005, "Bi 6p": 0.16, "Sn 5s": 0.41, "Sn 5p": 0.17, "Se 4p": 0.23}}, "structure": {"cell": {"a": 4.003, "b": 17.381, "c": 13.986}, "sites": [["Ag", "4a", 0, 0.061, 0], ["Bi", "4a", 0, 0.3659, 0.1876], ["Bi", "4a", 0, 0.4243, 0.792], ["Sn", "4a", 0, 0.2635, 0.43], ["Se", "4a", 0, 0.0023, 0.665], ["Se", "4a", 0, 0.1094, 0.4337], ["Se", "4a", 0, 0.2168, 0.0573], ["Se", "4a", 0, 0.2362, 0.7651], ["Se", "4a", 0, 0.4305, 0.3746]], "relaxed_in": "r²SCAN+rVV10", "starting_structure": "a calculated one from the Alexandria database"}, "ground_state": {"method": "r²SCAN+rVV10", "program": "our DFT code", "energy_above_hull_meV_per_atom": 90, "magnetic_order": "none"}, "notes_on_the_results": {"notes": ["Part of Bi 6p lies far down, among the s bands, which pull its lower mark down to −11.0 eV, and can pull its centre too, which comes out at −4.25 eV, so neither is given as a value.", "Part of Sn 5p lies far down, among the s bands, which pull its lower mark down to −13.5 eV, and can pull its centre too, which comes out at −5.08 eV, so neither is given as a value.", "Within 1.5 eV of the Fermi level the density of states, per eV and atom and averaged over about 0.1 eV, is highest (0.85) at the lower end of that range. Within 1.5 eV of the Fermi level it is lowest (0.013) at +0.70 eV."]}, "run_times": {"this_property": ["Our DFT code, r²SCAN+rVV10 single point with density of states (18 atoms, 243 k-points, 1,445-point k-mesh for the density of states): 7.3 min on 16 vCPUs (Intel Xeon)."]}}